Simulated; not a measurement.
{"formula": "Sb4Te2S", "space_group": "R-3m", "property": "electron–phonon coupling and superconductivity", "method": {"name": "An attempt at harmonic phonons and their coupling to the electrons by linear response in r²SCAN, without spin–orbit coupling", "program": "dft", "known_error": "In our tests on 39 superconductors it gave 0.3 to 5.5 times the measured transition temperature, and typically 1.3 times, on 20 its λ was typically 1.5 times the value inferred from experiment, and a few metals that hardly superconduct, or don't, got transitions of up to 12 K."}, "notes": ["The run wasn't on the structure given, but on the one to which it relaxes again in r²SCAN without dispersion forces.", "The remaining notes are on the crystal's structure and ground state.", "The ground state's two gaps alone don't show whether spin–orbit coupling has inverted the bands."], "caution": "Some of these results are doubtful; see the notes after them.", "values": {"electron_phonon_coupling_lambda": null, "superconducting_temperature_K": null}, "structure": {"cell": {"a": 4.193, "c": 41.945}, "sites": [["Sb", "6c", 0, 0, 0.1479], ["Sb", "6c", 0, 0, 0.2944], ["Te", "6c", 0, 0, 0.4135], ["S", "3a", 0, 0, 0]], "relaxed_in": "r²SCAN+rVV10", "starting_structure": "a calculated one, made by putting other elements into a structure from the Materials Project or the Crystallography Open Database and relaxing it with the learned potential PET-OMat"}, "ground_state": {"method": "r²SCAN+rVV10", "program": "dft", "energy_above_hull_meV_per_atom": 15, "magnetic_order": "none"}, "notes_on_the_results": {"notes": ["With spin–orbit coupling the ground state has a gap, so the real crystal may be no metal, though it's calculated as one here.", "No value is given. On its mesh of k-points, and without spin–orbit coupling, r²SCAN gives it a gap of about 0.5 eV, so the linear response wasn't started. The crystal may be a semiconductor, or a semimetal whose small pockets that mesh misses.", "The remaining notes are on the crystal's structure and ground state.", "The ground state's bands, in r²SCAN+rVV10, touch or overlap only slightly, and that functional can close a real gap."]}, "run_times": {"this_property": ["r²SCAN single point (7 atoms, 64 k-points): 3 s on 4 vCPUs (AMD EPYC).", "r²SCAN relaxation, 2 runs (7 atoms): 15 s (196 k-points, 8 steps) and 16 s (98 k-points, 9 steps) on 4 vCPUs (AMD EPYC).", "Together these used 2.3 vCPU-minutes."]}}